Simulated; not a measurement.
{"formula": "CeFe2Al8", "space_group": "Pbam", "property": "relaxed structure and formation energy", "method": {"name": "r²SCAN", "program": "dft", "known_error": "On magnetic metals in our tests, it missed measured formation enthalpies by 0.08 eV per atom and volumes by 2% on average. Its competing phases and elements may have used any of our builds. Put on one zero, their energies agreed within 0.13 meV per atom in nine of ten, but about one magnetic run in fifty ended in another state."}, "notes": ["A learned potential took the relaxation's first steps, and DFT finished it. No distortion of lower symmetry was looked for, except any that an order of spins or orbitals brings, so the crystal may be unstable against one.", "The hull is built from a list of measured and predicted phases of these elements, in the same method. Most of those were relaxed by a learned potential and then loosely by DFT, which in a few left the potential's cell as it was.", "In our tests the cohesive energies of 22 transition metals missed by 0.4 eV per atom on average, and a compound carries its elements' errors in proportion.", "The states at the Fermi level are averaged over about 0.1 eV.", "A label such as Fe1 counts that element's sites, in the structure's order.", "The formation energy is relative to fcc Ce, ferromagnetic bcc Fe and fcc Al.", "Our list of phases has no other structure of this formula, so none was compared.", "r²SCAN leaves the 4f electron of trivalent Ce at the Fermi level, which can make an insulator a metal. A partly filled 4f shell has several states in r²SCAN, and a calculation can end in one that is up to 0.1 eV per atom above the lowest. r²SCAN puts the magnetic metals Cr, Fe and Co too low in energy beside many of their compounds, so one that has been made can seem unstable, most of all where that element is among its competing phases. In our tests, the formation energies of CoSb, Co₂P, Zr₂Co, HfCo₂, FeGe, FeSi and Cr₃Si lay about 0.1 to 0.2 eV per atom above measured ones, but those of Pt's alloys with Cr or Fe (CrPt₃, FePt, FePt₃ and Fe₃Pt) lay about as far below.", "r²SCAN can give a metal moments that are too large, or that the real one lacks, and can choose the wrong order.", "The moment on Ce is the spin alone, without the orbital moment, which opposes the spin and is usually larger."], "structure": {"cell": {"a": 12.427, "b": 14.266, "c": 4.042}, "sites": [["Ce", "4g", 0.1602, 0.1805, 0], ["Fe", "4g", 0.032, 0.587, 0], ["Fe", "4g", 0.1482, 0.9012, 0], ["Al", "2a", 0, 0, 0], ["Al", "2d", 0, 0.5, 0.5], ["Al", "4g", 0.0925, 0.7453, 0], ["Al", "4g", 0.1679, 0.4532, 0], ["Al", "4h", 0.0247, 0.8677, 0.5], ["Al", "4h", 0.0488, 0.3205, 0.5], ["Al", "4h", 0.1589, 0.6211, 0.5], ["Al", "4h", 0.1668, 0.0065, 0.5], ["Al", "4h", 0.2324, 0.8265, 0.5]], "relaxed_in": "r²SCAN", "before_relaxation": {"source": "a calculated one from the Materials Project", "space_group": "Pbam", "cell": {"a": 12.402, "b": 14.21, "c": 4.028}, "sites": [["Ce", "4g", 0.1597, 0.181, 0], ["Fe", "4g", 0.0325, 0.5876, 0], ["Fe", "4g", 0.1489, 0.9016, 0], ["Al", "2a", 0, 0, 0], ["Al", "2d", 0, 0.5, 0.5], ["Al", "4g", 0.0926, 0.746, 0], ["Al", "4g", 0.1675, 0.4539, 0], ["Al", "4h", 0.0249, 0.8679, 0.5], ["Al", "4h", 0.0481, 0.3204, 0.5], ["Al", "4h", 0.1588, 0.6215, 0.5], ["Al", "4h", 0.1666, 0.0067, 0.5], ["Al", "4h", 0.2322, 0.8265, 0.5]]}}, "values": {"formation_energy_eV_per_atom": -0.352, "energy_above_hull_meV_per_atom": 0, "cohesive_energy_eV_per_atom": 4.17, "band_gap_eV": 0.0, "states_at_fermi_level_per_eV_per_atom": 0.31, "unenhanced_sommerfeld_coefficient_mJ_per_K2_per_mol_of_atoms": 0.72, "density_g_per_cm3": 4.33, "volume_Å3_per_atom": 16.29, "magnetic_order": "antiferromagnetic", "kind_of_order_is_decided_in_this_method": true, "net_moment_μB_per_formula_unit": 0.0, "dimensions_of_bonding": 3, "is_polar": false, "nearest_neighbours_Å": {"Fe–Al": 2.32, "Ce–Al": 3.14}, "neighbours": {"Ce": "13 Al at 3.14 to 3.31 Å", "Fe1": "9 Al at 2.38 to 2.61 Å and 1 Fe at 2.61 Å", "Fe2": "9 Al at 2.32 to 2.58 Å", "Al1 and Al3": "2 Fe at 2.32 to 2.38 Å (179 to 180° apart), 8 Al at 2.78 to 2.91 Å and 2 Ce at 3.21 to 3.31 Å [distorted cuboctahedron]", "Al2": "4 Fe at 2.40 Å and 8 Al (2 at 2.62, 2 at 2.63 and 4 at 2.98 Å)", "Al4": "3 Fe (1 at 2.40 and 2 at 2.55 Å) and 10 Al (6 at 2.98 and 4 at 3.14 Å)", "Al5, Al6, Al7, Al8 and Al9": "2 Fe at 2.51 to 2.61 Å, 8 Al at 2.62 to 3.14 Å and 2 Ce at 3.14 to 3.20 Å"}, "shortest_distances_of_other_pairs_Å": {"Ce–Fe": 3.95}, "lowest_mixture_of_other_formulas": [{"formula": "CeFe3Al9", "space_group": "C2/m", "share_of_atoms": 0.525, "formation_energy_eV_per_atom": -0.331, "structure_is_by_analogy": true}, {"formula": "CeFe2Al10", "space_group": "Cmcm", "share_of_atoms": 0.394, "formation_energy_eV_per_atom": -0.302, "structure_is_from": "the Materials Project"}, {"formula": "CeAl3", "space_group": "P6_3/mmc", "share_of_atoms": 0.081, "formation_energy_eV_per_atom": -0.45, "structure_is_from": "the Materials Project"}], "energy_above_that_mixture_meV_per_atom": -22}, "notes_on_the_results": {"notes": ["The relaxed crystal is itself among the listed phases, one from the Materials Project, and the Materials Project or the COD lists a sample in its space group."]}, "run_times": {"relaxation_and_ground_state": ["The learned potential PET-OMat, first guess at the structure, which DFT may not use (44 atoms): 14 s on 4 vCPUs (AMD EPYC).", "r²SCAN single point, 55 runs: from 18 s (44 atoms, 84 k-points, light settings) to 6.0 min (44 atoms, 84 k-points, spin-polarised, light settings) on 16 vCPUs (AMD EPYC), summing to 2.1 h.", "r²SCAN relaxation, 6 runs: from 30 s (44 atoms, 81 k-points, 5 steps) to 3.9 min (88 atoms, 45 k-points, spin-polarised, 6 steps) on 16 vCPUs (AMD EPYC), summing to 11 min.", "r²SCAN single point, 6 runs (spin-polarised, light settings): from 2.3 min (44 atoms, 56 k-points) to 14 min (44 atoms, 72 k-points) on 16 vCPUs (AMD EPYC), summing to 39 min.", "r²SCAN single point with band energies (88 atoms, 72 k-points, bands at 54 k-points, spin-polarised): 4.2 min on 16 vCPUs (AMD EPYC).", "Together these used 47 vCPU-hours."]}}